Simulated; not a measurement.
{"formula": "RbK2CmV2O8", "space_group": "P-3m1", "property": "electric field gradients and quadrupole couplings", "method": {"name": "r²SCAN", "program": "dft", "known_error": "In our tests on 74 crystals, none a known magnet or with a U, 83 quadrupole couplings lay typically 10% from the measured ones, but small ones can be far off, and in four salts with nearly degenerate d orbitals Fe's Mössbauer splittings were mostly 1.6 to 3 times too large."}, "notes": ["The gradients are for atoms at rest. Vzz is the tensor's principal value of largest size. A coupling is the size of eQVzz/h, for the isotope's tabulated quadrupole moment Q (Stone, IAEA, INDC(NDS)-0833, 2021). A site's number counts its element's sites in the structure's order.", "Spin–orbit coupling is left out, which can move the gradients at and beside Cm. In our tests it moved some heavy elements' by next to nothing, and Bi's in Bi₂Se₃ by over half.", "The gradients are those of the magnetic state, whose order, uneven filling of the orbitals or slight distortion can give a site a gradient or an asymmetry that the structure's symmetry forbids. Where it makes a site's atoms differ, the largest is given. An NQR line leaves out the hyperfine field of that order, which would split it.", "The remaining notes are on the crystal's structure and ground state.", "Nearly all the compounds of Cm from which the hull is built are copies of like elements' compounds, so a missing competing phase is likelier than usual.", "The gap in r²SCAN is typically 20 to 30% too narrow, by our tests.", "With spin–orbit coupling a gap in r²SCAN is usually too narrow, so it needn't be nearer the real one than the gap without.", "r²SCAN can choose the wrong magnetic order, or give one to a crystal that really has none."], "caution": "Some of these results are doubtful; see the notes after them.", "structure": {"cell": {"a": 6.021, "c": 7.688}, "sites": [["Rb", "1a", 0, 0, 0], ["K", "2d", "1/3", "2/3", 0.3105], ["Cm", "1b", 0, 0, 0.5], ["V", "2d", "1/3", "2/3", 0.7608], ["O", "2d", "1/3", "2/3", 0.9753], ["O", "6i", 0.1777, 0.8223, 0.6808]], "relaxed_in": "r²SCAN", "starting_structure": "a guess, made by putting other elements into another crystal's structure, with its cell estimated from like compounds, by learned potentials and a fit to DFT's volumes"}, "values": {"sites": {"Rb": {"Vzz_1e21_V_per_m2": -2.96, "asymmetry": 0.0, "isotope": "87Rb", "quadrupole_coupling_size_MHz": 9.57, "highest_NQR_line_MHz": 4.78}, "K": {"Vzz_1e21_V_per_m2": -0.85, "asymmetry": 0.0, "isotope": "39K", "quadrupole_coupling_size_MHz": 1.24, "highest_NQR_line_MHz": 0.619}, "Cm": {"Vzz_1e21_V_per_m2": null}, "V": {"Vzz_1e21_V_per_m2": -2.72, "asymmetry": 0.0, "Vzz_axis": "along c (towards a neighbouring O)", "isotope": "51V", "quadrupole_coupling_size_MHz": 3.42, "highest_NQR_line_MHz": 0.732}, "O1": {"Vzz_1e21_V_per_m2": 0.29, "asymmetry": 0.0, "isotope": "17O", "quadrupole_coupling_size_MHz": 0.181, "highest_NQR_line_MHz": 0.054}, "O2": {"Vzz_1e21_V_per_m2": -2.0, "asymmetry": 0.87, "isotope": "17O", "quadrupole_coupling_size_MHz": 1.24, "highest_NQR_line_MHz": 0.334}}}, "ground_state": {"method": "r²SCAN", "program": "dft", "energy_above_hull_meV_per_atom": 10, "magnetic_order": "antiferromagnetic"}, "notes_on_the_results": {"notes": ["In 10²¹ V/m², Vzz comes out as −13.1 (asymmetry 0.00) at Cm. That isn't given as a value, since the f shell may be partly filled, and this calculation can't be relied on for which of its orbitals are filled.", "By Löwdin's projections, V's d orbitals hold 3.32 electrons, and dxy + dx²−y² − (dxz + dyz)/2 − dz² is −0.14, with z along the axis of Vzz. These counts move charge from anions to cations, so they compare only between sites with like neighbours, and to about 0.03 electron. A positive imbalance makes Vzz more positive, but uneven p orbitals, which aren't counted, often outweigh it.", "Where the asymmetry is near 1, Vzz's sign and axis say little."]}, "run_times": {"this_property": ["r²SCAN single point with electric field gradients (28 atoms, 72 k-points, spin-polarised): 28 s on 16 vCPUs (AMD EPYC).", "r²SCAN single point (28 atoms, 72 k-points, spin-polarised): 38 s on 16 vCPUs (Intel Xeon).", "Together these used 18 vCPU-minutes."]}}